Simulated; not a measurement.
{"formula": "CdAl2Te4", "space_group": "I-4", "property": "electric field gradients and quadrupole couplings", "method": {"name": "r²SCAN+rVV10", "program": "dft", "known_error": "In our tests on 74 crystals, 83 quadrupole couplings of various elements lay typically 10% from the measured ones, and within 25% four times in five, though small ones can be far off."}, "notes": ["The gradients are for atoms at rest. Vzz is the tensor's principal value of largest size. A coupling is the size of eQVzz/h, for the isotope's tabulated quadrupole moment Q (Stone, IAEA, INDC(NDS)-0833, 2021). A site's number counts its element's sites in the structure's order.", "Spin–orbit coupling is left out, which can move the gradients at and beside Te. In our tests it moved some heavy elements' by next to nothing, and Bi's in Bi₂Se₃ by over half.", "The remaining notes are on the crystal's structure and ground state.", "The gap in r²SCAN+rVV10 is typically 20 to 30% too narrow, by our tests.", "With spin–orbit coupling a gap in r²SCAN+rVV10 is usually too narrow, so it needn't be nearer the real one than the gap without."], "values": {"sites": {"Cd": {"Vzz_1e21_V_per_m2": 1.36, "asymmetry": 0.0}, "Al1": {"Vzz_1e21_V_per_m2": -0.32, "asymmetry": 0.0, "Vzz_axis": "along c", "isotope": "27Al", "quadrupole_coupling_size_MHz": 1.15, "highest_NQR_line_MHz": 0.344}, "Al2": {"Vzz_1e21_V_per_m2": 0.42, "asymmetry": 0.0, "Vzz_axis": "along c", "isotope": "27Al", "quadrupole_coupling_size_MHz": 1.49, "highest_NQR_line_MHz": 0.446}, "Te": {"Vzz_1e21_V_per_m2": -21.9, "asymmetry": 0.51}}}, "structure": {"cell": {"a": 6.193, "c": 11.782}, "sites": [["Cd", "2a", 0, 0, 0], ["Al", "2b", 0, 0, 0.5], ["Al", "2c", 0, 0.5, 0.25], ["Te", "8g", 0.2261, 0.2455, 0.6378]], "relaxed_in": "r²SCAN+rVV10", "starting_structure": "a calculated one from the Materials Project"}, "ground_state": {"method": "r²SCAN+rVV10", "program": "dft", "energy_above_hull_meV_per_atom": 0, "magnetic_order": "none"}, "notes_on_the_results": {"notes": ["By Löwdin's projections, Al1's p orbital along the axis of Vzz holds 0.61 electrons, and the two across it 0.62 each on average; Al2's p orbital along the axis of Vzz holds 0.62 electrons, and the two across it 0.62 each on average. These counts move charge from anions to cations, so they compare only between sites with like neighbours, and to about 0.03 electron. In our tests an imbalance of under 0.2 electron followed the gradient poorly."]}, "run_times": {"this_property": ["r²SCAN+rVV10 single point with electric field gradients (7 atoms, 200 k-points): 25 s on 4 vCPUs (AMD EPYC).", "r²SCAN+rVV10 single point (7 atoms, 200 k-points): 30 s on 4 vCPUs (AMD EPYC).", "Together these used 3.7 vCPU-minutes."]}}